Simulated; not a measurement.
{"formula": "K4Na2BiSb", "space_group": "P-6m2", "property": "Mössbauer parameters", "of": {"nucleus": "121Sb"}, "method": {"name": "r²SCAN+rVV10", "program": "dft", "known_error": "In our tests its isomer shifts missed 16 measured ones by 0.5 mm/s on average, and its quadrupole couplings missed 83 measured ones of various elements, three of them Sb's, by 10% in the median."}, "notes": ["The parameters are for atoms at rest. Velocities are for the γ ray of 37.13 keV. The coupling is eQVzz, for the ground level's tabulated quadrupole moment Q of −543 mb (Stone, IAEA, INDC(NDS)-0833, 2021).", "The isomer shift is against InSb, from the density at the nucleus by a straight line that is fitted to the measured shifts of 16 sites. In our tests that line put InSb itself at +0.47 mm/s, and not at zero. How well it ranks similar crystals hasn't been tested.", "Spin–orbit coupling is left out, which can move the gradients at and beside Bi and Sb. In our tests it moved some heavy elements' by next to nothing, and Bi's in Bi₂Se₃ by over half.", "The remaining notes are on the crystal's structure and ground state.", "The ground state's two gaps alone don't show whether spin–orbit coupling has inverted the bands.", "Without spin–orbit coupling, the gap in r²SCAN+rVV10 of a compound of Pb, Bi or Po can be far wider than the real one, as it is in PbTe and Bi₂Te₃.", "With spin–orbit coupling a gap in r²SCAN+rVV10 is usually too narrow, unless the bands are inverted, so it needn't be nearer the real one than the gap without."], "structure": {"cell": {"a": 5.633, "c": 10.993}, "sites": [["K", "2g", 0, 0, 0.3378], ["K", "2h", "1/3", "2/3", 0.1669], ["Na", "1e", "2/3", "1/3", 0], ["Na", "1f", "2/3", "1/3", 0.5], ["Bi", "1a", 0, 0, 0], ["Sb", "1d", "1/3", "2/3", 0.5]], "relaxed_in": "r²SCAN+rVV10", "starting_structure": "a calculated one from the Open Quantum Materials Database"}, "values": {"sites": {"Sb": {"isomer_shift_mm_per_s": 1.11, "quadrupole_coupling_mm_per_s": 0.04, "Vzz_1e21_V_per_m2": -0.081, "asymmetry": 0, "Vzz_axis": "along c"}}}, "ground_state": {"method": "r²SCAN+rVV10", "program": "dft", "energy_above_hull_meV_per_atom": 1, "magnetic_order": "none"}, "notes_on_the_results": {"notes": ["By Löwdin's projections, Sb's valence shell holds 1.76 s and 4.77 p electrons, of which the p orbital along the axis of Vzz holds 1.60 electrons, and the two across it 1.59 each on average. These counts move charge from anions to cations, so they compare only between sites with like neighbours, and to about 0.03 electron. In our tests an imbalance of under 0.2 electron followed the gradient poorly. In a few test crystals an s electron was worth about −19 mm/s of shift, and a p electron +1."]}, "run_times": {"this_property": ["r²SCAN+rVV10 single point with electric field gradients (8 atoms, 196 k-points): 30 s on 4 vCPUs (Intel Xeon).", "r²SCAN+rVV10 single point (8 atoms, 196 k-points): 24 s on 4 vCPUs (Intel Xeon).", "Together these used 3.6 vCPU-minutes."]}}